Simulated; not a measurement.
{"formula": "GaSe", "space_group": "C2/m", "property": "lattice thermal conductivity", "of": {"temperature_K": 300}, "method": {"name": "the phonons' Boltzmann equation with three-phonon, four-phonon and isotope scattering, and wave-like tunnelling between branches, on forces from r²SCAN+rVV10", "program": "The DFT code, phono3py 4.13 and FourPhonon 1.3, with our own scripts for the force constants", "known_error": "In our test of r²SCAN+rVV10 near 300 K on 14 crystals of layers or chains, and none of molecules, it was typically a factor of 1.4 from the measured value, and mostly too high."}, "notes": ["The conductivity is a mean over directions, for the perfect lattice as it is at 0 K, whether or not that survives to this temperature.", "The force constants were fitted to the forces in 118 randomly displaced supercells, with Born charges found by perturbation theory with r²SCAN.", "Across weak bonds the value is the least sure: in three layered crystals, other random supercells moved it by 11 to 24%, and the ratio of the best direction to the worst by up to 37%.", "The strongest bonds set the cubic forces' share, which says little of a loosely held atom.", "The carriers' medians are weighted by the heat that each mode carries, and that of the free path needn't be the product of the other two. These medians follow whichever modes still carry the heat, so more scattering can raise them.", "The carriers' speed along a direction is only its part that way, and the figures that name no direction are of the mean.", "Branches are counted from the lowest at each wavevector.", "The phonons' mesh has 714 wavevectors, and a listed mode's share of the heat is that of all its equivalent wavevectors together. The modes nearest Γ also stand for the longer waves that the mesh misses, so their shares, and those of the lowest frequencies, depend on the mesh.", "Tunnelling between branches is in the conductivity, and is left out of the shares of the heat and of the medians.", "The grains' walls are taken to scatter every phonon. The values by axis within one grain include tunnelling.", "An element's sites are numbered in the order in which the structure lists them.", "Wavevectors q are in the reciprocal axes of the conventional cell.", "The remaining notes are on the crystal's structure and ground state.", "The gap in r²SCAN+rVV10 is typically 20 to 30% too narrow, by our tests."], "values": {"conductivity_W_per_m_K": 7.8, "conductivity_by_axis_W_per_m_K": {"a": 3.0, "b": 15, "c": 3.9}, "principal_conductivities_W_per_m_K": [1.3, 7.0, 15], "isotopically_pure_conductivity_W_per_m_K": 8.0, "conductivity_in_100_nm_grains_W_per_m_K": 4.2, "conductivity_by_axis_within_one_100_nm_grain_W_per_m_K": {"a": 1.4, "b": 8.7, "c": 1.9}, "frequency_below_which_heat_is_carried_in_100_nm_grains_cm-1": {"50%": 55, "90%": 104}, "percent_of_heat_by_the_lowest_three_branches_in_100_nm_grains": 50, "lattice_thermal_diffusivity_mm2_per_s": 4.9, "isochoric_heat_capacity_MJ_per_m3_K": 1.58, "heat_carriers": {"median_free_path_nm": 62, "median_speed_km_per_s": 1.8, "median_lifetime_ps": 31, "percent_of_heat_capacity_that_carries_half_the_heat": 2.0}, "heat_carriers_along_the_best_direction": {"median_speed_km_per_s": 1.6, "median_lifetime_ps": 27, "percent_of_heat_capacity_that_carries_half_the_heat": 2.2}, "heat_carriers_along_the_worst_direction": {"median_speed_km_per_s": 0.84, "median_lifetime_ps": 58, "percent_of_heat_capacity_that_carries_half_the_heat": 0.28}, "frequency_below_which_heat_is_carried_cm-1": {"50%": 42, "90%": 95}, "percent_of_heat_by_frequency_cm-1": {"0 to 20": 16, "20 to 40": 32, "40 to 60": 23, "60 to 80": 13, "80 to 100": 8, "100 to 120": 5, "over 120": 3}, "percent_of_heat_by_branch": {"1": 16, "2": 25, "3": 24, "4": 8, "5": 5, "6": 3, "7 to 36": 18}, "modes_that_carry_the_most_heat": [{"branch": 3, "at": "q = (0, 1/17, 1/7)", "equivalent_wavevectors": 4, "frequency_cm-1": 27, "speed_km_per_s": 3.9, "lifetime_ps": 150, "percent_of_heat": 3.6}, {"branch": 2, "at": "q = (0, 0, 1/7)", "equivalent_wavevectors": 2, "frequency_cm-1": 9, "speed_km_per_s": 2.1, "lifetime_ps": 840, "percent_of_heat": 3.2}, {"branch": 3, "at": "q = (0, 1/17, 0)", "equivalent_wavevectors": 2, "frequency_cm-1": 23, "speed_km_per_s": 4.3, "lifetime_ps": 160, "percent_of_heat": 2.7}, {"branch": 2, "at": "q = (1/3, 1/17, 0)", "equivalent_wavevectors": 4, "frequency_cm-1": 19, "speed_km_per_s": 2.3, "lifetime_ps": 180, "percent_of_heat": 1.8}, {"branch": 3, "at": "q = (0, 0, 1/7)", "equivalent_wavevectors": 2, "frequency_cm-1": 20, "speed_km_per_s": 4.0, "lifetime_ps": 130, "percent_of_heat": 1.8}, {"branch": 3, "at": "q = (1/3, 1/17, −1/7)", "equivalent_wavevectors": 4, "frequency_cm-1": 26, "speed_km_per_s": 3.7, "lifetime_ps": 67, "percent_of_heat": 1.7}, {"branch": 3, "at": "q = (1/3, 0, 0)", "equivalent_wavevectors": 2, "frequency_cm-1": 22, "speed_km_per_s": 3.4, "lifetime_ps": 120, "percent_of_heat": 1.7}, {"branch": 3, "at": "q = (1/3, 1/17, 0)", "equivalent_wavevectors": 4, "frequency_cm-1": 31, "speed_km_per_s": 3.6, "lifetime_ps": 63, "percent_of_heat": 1.5}], "heat_capacity_weighted_anharmonic_linewidth_percent_of_frequency": 0.74, "cubic_forces_at_classical_thermal_displacements_percent_of_harmonic": 17, "four_phonon_percent_of_heat_carrying_phonons_scattering": 7, "tunnelling_percent_of_conductivity": 1}, "measured": ["Measured on GaSe (P-6m2): thermal conductivity 2 W/(m K) (single crystal, along c, 300 K, read from curves of Guseinov & Rasulov 1966).", "Measured on GaSe (P-6m2): thermal conductivity 16.2 W/(m K) (single crystal, in the basal plane, 300 K, read from curves of Guseinov & Rasulov 1966).", "Measured on GaSe (phase not stated): thermal conductivity 9 W/(m K) (in the basal plane)."], "structure": {"cell": {"a": 16.601, "b": 3.757, "c": 9.818, "beta": 104.74}, "sites": [["Ga", "4i", 0.0665, 0, 0.0876], ["Ga", "4i", 0.2539, 0, 0.699], ["Ga", "4i", 0.3623, 0, 0.5754], ["Se", "4i", 0.0441, 0, 0.3296], ["Se", "4i", 0.3438, 0, 0.3202], ["Se", "4i", 0.3423, 0, 0.9418]], "relaxed_in": "r²SCAN+rVV10", "starting_structure": "a calculated one from the Alexandria database"}, "ground_state": {"method": "r²SCAN+rVV10", "program": "dft", "energy_above_hull_meV_per_atom": 17, "magnetic_order": "none"}, "notes_on_the_results": {"notes": ["The direction of the lowest principal value lies 33° from a.", "The conductivity would be 9% higher without four-phonon scattering, and 10% lower in the relaxation-time approximation.", "Our own correction for the longest sound waves, which phono3py's mesh samples poorly, gives 9% of the conductivity.", "By the fitted force constants, the lowest optical mode at Γ is 52 cm⁻¹, with 53% of its kinetic energy on Se (23% on Se1 and 18% on Se2) and 47% on Ga (19% on Ga2 and 19% on Ga3); and the lowest mode of the waves that double the cell, at q = (0, 0, 1/2), is 13 cm⁻¹, with 59% of its kinetic energy on Se (30% on Se3 and 18% on Se1) and 41% on Ga (30% on Ga1). Under 40 cm⁻¹ the fit can be off by tens of cm⁻¹, and can hide a weak instability. A mode can be low because its atoms are heavy, so these shares needn't show which atom is held most loosely.", "A separate calculation of its harmonic spectrum, by frozen waves, found no imaginary mode at its own wavevectors.", "The remaining notes are on the crystal's structure and ground state.", "The crystal lies 17 meV per atom above another structure of this formula, a measured one (COD 2105478) in space group P-6m2."]}, "run_times": {"this_property": ["Drawing of randomly displaced supercells: 2 s on 4 vCPUs (AMD EPYC).", "r²SCAN+rVV10 single point, 122 runs: from 6 s (48 atoms, 5 k-points) to 61 s (60 atoms, 2×2×2 k-mesh) on 16 vCPUs, summing to 35 min.", "r²SCAN DFPT permittivity and Born charges with their ground state (12 atoms, 60 k-points, further k-points of its own for the field's response): 51 s on 16 vCPUs (AMD EPYC).", "phono3py and FourPhonon, phonon Boltzmann transport with three-phonon scattering and randomly sampled four-phonon processes, after a fit of force constants to given forces (12 atoms, 714 three-phonon q-points): 5.7 min on 16 vCPUs (AMD EPYC).", "Together these used 11 vCPU-hours."]}}